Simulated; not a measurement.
{"formula": "V2Ni4Pt3", "space_group": "P-1", "property": "orbital make-up of the electronic states", "method": {"name": "r²SCAN, with Löwdin's projections of the states", "program": "our DFT code", "known_error": "In our tests on 61 crystals, our DFT code and VASP agreed within 0.05 eV on a centre and 1 point on a share nine times in ten, but another choice of orbitals often changes a share by 10 to 60% of itself, and typically moves a centre by 0.1 eV, or by 0.3 for an early metal's d and 0.7 for a metal's p."}, "notes": ["Our DFT code projects the states on free atoms' orbitals, made orthogonal by Löwdin's method, and our own script averages over energy, so counts and shares are approximate.", "A shell's centre is the mean energy of the middle 80% of its filled states, over all its element's atoms, and its marks are the means around their 10% and 90% points. Its count includes its share of the bonds, so a formally empty shell has one too.", "Energies are from the Fermi level, and states are counted down to −12 eV, or −17 for V 3d. A shell may have gaps between its marks, so its centre is a mean and needn't be a level. Weight in a distant band can pull a mark far out, and the centre too.", "Densities of states are of both spins, and are converged to about 5%, except beside narrow peaks and in dips. Those at the Fermi level are averaged over about 0.1 eV, so beside a steep edge they take in its tail.", "The rest of the states lies in shells that aren't named, such as most elements' outer s, or in no orbital, as between the atoms. Most metals' empty p shells aren't projected on, so their neighbours' counts and shares take in part of that weight.", "These states are calculated without spin–orbit coupling, which would split Pt 5d."], "caution": "The crystal's structure or ground state is in some doubt; see the notes after the results.", "structure": {"cell": {"a": 4.463, "b": 4.548, "c": 6.862, "alpha": 71.93, "beta": 72.9, "gamma": 60.72}, "sites": [["V", "2i", 0.2462, 0.5476, 0.3248], ["Ni", "2i", 0.102, 0.78, 0.6592], ["Ni", "2i", 0.3271, 0.349, 0.9975], ["Pt", "1a", 0, 0, 0], ["Pt", "2i", 0.4375, 0.126, 0.666]], "relaxed_in": "r²SCAN", "starting_structure": "a calculated one from the Alexandria database"}, "values": {"filled_shells": {"V 3d": {"electrons_per_atom": 3.9, "centre_eV": -2.41, "lower_mark_eV": -5.5, "upper_mark_eV": -0.4}, "Ni 3d": {"electrons_per_atom": 8.8, "centre_eV": -1.89, "lower_mark_eV": -4.0, "upper_mark_eV": -0.6}, "Pt 5d": {"electrons_per_atom": 8.9, "centre_eV": -4.3, "lower_mark_eV": -6.1, "upper_mark_eV": -1.4}}, "states_at_the_fermi_level_per_eV_per_atom": 1.01, "mean_states_per_eV_per_atom_in_ranges_from_the_fermi_level": {"−1.5 to 0 eV": 1.51, "−0.3 to 0 eV": 0.96, "0 to 0.3 eV": 0.86, "0 to 1.5 eV": 1.06}, "shares_at_the_fermi_level_percent": {"Ni 3d": 46, "V 3d": 28, "Pt 5d": 17, "the rest": 9}, "states_at_the_fermi_level_per_eV_per_atom_of_its_element": {"V 3d": 1.28, "Ni 3d": 1.05, "Pt 5d": 0.51}}, "ground_state": {"method": "r²SCAN", "program": "our DFT code", "energy_above_hull_meV_per_atom": 81, "magnetic_order": "ferromagnetic", "kind_of_order_is_decided_in_this_method": false}, "notes_on_the_results": {"notes": ["Within 1.5 eV of the Fermi level the density of states, per eV and atom and averaged over about 0.1 eV, is highest (2.11) at −1.45 eV. It stays above half of that from −2.93 to −0.33 eV, which reaches beyond those 1.5 eV. Within 1.5 eV of the Fermi level it is lowest (0.79) at +0.20 eV.", "The remaining notes are on the crystal's structure and ground state.", "The magnetic order is undecided, since the lowest states are too close to rank with confidence. DFT often gives a metal weak moments that the real one lacks, so this one's may not be real."]}, "run_times": {"this_property": ["Our DFT code, r²SCAN single point with density of states (9 atoms, 486 k-points, 2,890-point k-mesh for the density of states, spin-polarised): 4.3 min on 16 vCPUs (Intel Xeon)."]}}